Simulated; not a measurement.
{"fragment": "MoH2(cyclo[CCHCHCHCH])Cp", "formula": "MoC10H11", "abbreviations": {"Cp": "cyclopentadienyl, C5H5"}, "face": "hexagonal MoSi₂(10-11)", "about": "Part of a network of reactions for the thermal atomic layer deposition of MoSi2 on itself. The slab was cut from the crystal at rev-vdW-DF2's lattice (a = 4.612, c = 6.600 Å), and is 6.8 Å thick, with its lowest 45% of atoms held and Si outermost. In rev-vdW-DF2 it had the lowest surface energy, by only 0.7%, of 24 endings of 6 low-index faces that aren't polar, each in its smallest cell, at chemical potentials midway between those of the film's equilibria with its two neighbouring solids. In rev-vdW-DF2's tests of this slab with Cl, CO and an adatom, a finer k-mesh than the energies' moved an energy of adsorption by up to 0.02 eV (1.5%), a wider cell (where the site was the same) by 0.02 eV (1.3%), and more held layers by 0.03 eV (2.0%), where the percentages are of those energies' mean size. The solid MoSi2 of a cycle's reactions is the usual form, against which this one's static energy is +0.028 eV an atom in rev-vdW-DF2. The film is taken to be this form of the crystal, though it may grow in another, or be amorphous.", "method": "Plane-wave PAW DFT. rev-vdW-DF2 made the structures and vibrations, from starts that learned potentials proposed, and r²SCAN+rVV10, optB88-vdW and RPBE are single points on those structures. optB88-vdW is close kin to rev-vdW-DF2, so their agreement shows little, and RPBE has no dispersion, so it binds large fragments too weakly. A star marks what is adsorbed. Each fragment is alone in its cell on a clean face, where a film that grows is crowded and rough. Energies are electronic, with no zero-point energy unless they say so. The slab is Mo30Si70, with its lowest 45 atoms held, in a cell of 1.78 nm² by 25 Å, with a dipole correction. Its k-mesh is 2×2 shifted for structures and 2×2 shifted for energies, which are extrapolated from a Gaussian smearing of 0.2 eV. Each energy had a search for lower electronic states. rev-vdW-DF2's also tested for a magnet, and the other methods have spin only where it found one. Free molecules and solids were relaxed in rev-vdW-DF2 too, in cells and meshes of their own, and each method has one cutoff for them and the slab. Atoms count as bonded within 1.22 times the sum of their covalent radii plus 0.1 Å, and hollows of different stacking aren't told apart. Wavenumbers are with the slab held still, so by the reduced mass the stretch of a bond to one of its atoms is too low, by up to about half where that atom is much the lighter.", "search": "The learned potential PET-MAD relaxed 112 starts, which were made by docking it at random sites. It then tried 96 changes to the lowest. Another learned potential relaxed 144 more starts. DFT relaxed 3 of the proposed structures.", "known_errors": ["Against 9 binding energies of H, O and small molecules on Ru, Rh and Ir, derived from measurements, the mean absolute error was 0.33 eV (29% of the mean size) in rev-vdW-DF2, 0.49 (43%) in r²SCAN+rVV10, 0.33 (29%) in optB88-vdW and 0.29 (25%) in RPBE. In rev-vdW-DF2, all of them were too strong. RPBE's error is mostly that of NH₃ and two alkanes, which it binds too weakly or not at all. In rev-vdW-DF2, 7 differences between them of over 0.2 eV (0.61 on average) were 25% off, and 100% had the right sign. So rev-vdW-DF2 missed our pass mark (0.2 eV and 25%, with differences under 50% off and 85% right in sign). Trends between faces are barely tested. No measured case had a halogen, a precursor or a large ligand, or was on Mo or a compound.", "In all 26 whole reactions that were checked against tabulated enthalpies (of metal halides, carbonyls and RuO₄), all four methods put the way from the gaseous precursor to the film too far uphill, by a mean 1.6 to 1.9 eV a molecule (47% to 57% of the mean size). Their spread doesn't show this error, and how it's shared among the steps is unknown.", "A random 75 early fragments were searched again, about three times as hard and from another seed. In rev-vdW-DF2 that found a state over 0.1 eV lower (3% of a mean formation energy) in 6 of them, by at most 0.8 eV. The larger ones among them had had about 50 to 65 starts on PET-MAD, where later ones have 112."], "first_starts_that_became_something_else_on_PET-MAD": {"MoH2([CH]1[CH][CH][C]([CH]2[CH][CH][CH][CH]2)[CH]1)*": 9, "MoH(cyclo[CCHCHCHCH])(Cp)* + H*": 7, "MoHCp2*": 6, "MoH2(Cp)* + cyclo[CCHCHCHCH]*": 3, "others": 11}, "formation_energy_eV": {"reaction": "Mo(solid) + 10 CH4(g) → MoH2(cyclo[CCHCHCHCH])(Cp)* + 14.5 H2(g)", "rev-vdW-DF2": 9.52, "r²SCAN+rVV10": 10.67, "optB88-vdW": 9.62, "RPBE": 12.54, "range": "3.02 eV, 29% of their mean size (1.15 eV without RPBE)", "signs": "agree"}, "in_rev-vdW-DF2": {"bonded": "Mo to 1 Mo and 4 Si; C to 1 Si (×2); H to 1 Mo", "bonds_to_the_slab_Å": {"Mo1–Si(s)": [2.61, 2.66, 2.68, 2.73], "Mo1–Mo(s)": [3.19], "C12–Si(s)": [1.89], "C13–Si(s)": [2.16], "H21–Mo(s)": [1.88]}, "own_bonds_Å": {"Mo1–C2": 2.34, "Mo1–C4": 2.36, "C2–C4": 1.42, "Mo1–C6": 2.34, "C4–C6": 1.43, "Mo1–C8": 2.32, "C6–C8": 1.43, "Mo1–C10": 2.34, "C2–C10": 1.43, "C8–C10": 1.43, "Mo1–C12": 2.33, "C12–C13": 1.5, "C13–C15": 1.44, "C15–C17": 1.39, "C12–C19": 1.43, "C17–C19": 1.41, "Mo1–H21": 1.87, "Mo1–H22": 1.74}, "bader_charge_e": -0.93, "bader_charges_e": {"Mo1": 0.95, "C2": -0.12, "C4": -0.1, "C6": -0.13, "C8": -0.13, "C10": -0.13, "C12": -0.8, "C13": -0.34, "C15": -0.03, "C17": -0.03, "C19": -0.06}, "work_function_eV": {"clean": 5.08, "with_it": 4.17}, "d_band_centre_of_the_bonded_atoms_when_clean_eV": -0.27, "largest_move_of_a_slab_atom_Å": 0.3, "poses_and_their_eV_above_it_on_the_structures_mesh": [["Mo to 1 Mo and 4 Si; C to 1 Si (×2); H to 1 Mo", 0.0], ["Mo to 1 Mo and 4 Si; C to 1 Si (×2); H to 1 Mo; H to 1 Si", 0.29]], "structure_Å": "Mo1 0.00 0.00 1.16; C2 -0.50 0.83 3.29; H3 -0.19 1.82 3.61; C4 0.22 -0.38 3.48; H5 1.20 -0.47 3.96; C6 -0.52 -1.46 2.91; H7 -0.24 -2.51 2.91; C8 -1.74 -0.91 2.40; H9 -2.54 -1.47 1.92; C10 -1.73 0.50 2.65; H11 -2.56 1.18 2.45; C12 2.29 -0.11 1.59; C13 3.08 1.12 1.90; H14 2.57 2.07 2.10; C15 4.17 0.70 2.74; H16 4.92 1.37 3.17; C17 4.16 -0.69 2.87; H18 4.91 -1.29 3.37; C19 3.02 -1.19 2.20; H20 2.78 -2.24 2.07; H21 -1.31 -0.70 0.03; H22 0.64 1.60 0.92; Mo(s) -1.39 0.02 -1.71; Si(s) 0.81 1.28 -1.02; Si(s) 0.25 -2.08 -0.40; Si(s) -1.52 1.96 0.03; Si(s) 2.21 -0.64 -0.22; Si(s) 3.85 1.69 -0.04"}, "run_times": ["a search for a fragment's poses with the learned potential PET-MAD (122 atoms): 1,600 s on 16 vCPUs (AMD EPYC).", "relaxations with a learned potential, and not DFT (122 atoms): 38 s on one shared H100.", "rev-vdW-DF2 relaxation of a slab, 4 runs (100 to 122 atoms): 159 to 841 s each on 16 vCPUs (AMD EPYC, Intel Xeon).", "rev-vdW-DF2 single point on a slab, with a search for lower electronic states, 3 runs (100 to 122 atoms): 22 to 367 s each on 16 vCPUs (AMD EPYC, Intel Xeon).", "r²SCAN+rVV10 single point on a slab, with a search for lower electronic states, 2 runs (100 to 122 atoms): 117 to 120 s each on 16 vCPUs (AMD EPYC).", "optB88-vdW single point on a slab, with a search for lower electronic states, 2 runs (100 to 122 atoms): 34 to 45 s each on 16 vCPUs (AMD EPYC).", "RPBE single point on a slab, with a search for lower electronic states, 2 runs (100 to 122 atoms): 27 to 34 s each on 16 vCPUs (AMD EPYC).", "rev-vdW-DF2 force constants of an adsorbate by finite differences in the DFT code, 4 runs (122 atoms): 799 to 2,480 s each on 16 vCPUs (AMD EPYC, Intel Xeon)."]}